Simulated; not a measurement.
{"formula": "ThTi2O6", "space_group": "C2/c", "property": "surface energy and band edges", "of": {"face": "(3 1 -1)", "termination": "2 O, with O at 0.20 Å beneath it as cut"}, "method": {"name": "r²SCAN on a slab, with HSE06 for the band edges that are marked so", "program": "dft", "known_error": "In our tests on ten faces, ionisation energies were on average 0.4 eV off in HSE06 and 0.8 in r²SCAN, and up to 1.1 and 1.7 too low (MgO), and seven faces' affinities 0.3 and 0.4 eV off on average, and up to 0.9 and 1.2; the surface energy is untested."}, "notes": ["The band edges are the crystal's own, and leave out the face's states in the gap.", "The cut breaks 8.8 Th–O (2.32 to 2.66 Å) and 5.9 Ti–O (1.94 to 2.00 Å) bonds per nm², for the two new faces together.", "The slab is bare and stoichiometric. A learned potential (PET-OMat) chose its cut and starting positions, from which r²SCAN relaxed it, with its middle held. A reconstruction may have been missed.", "The values leave out spin–orbit coupling.", "The remaining notes are on the crystal's structure and ground state.", "In a wide-gap oxide of Ti, V, Nb, Ta, Mo or W, the gap in r²SCAN is typically 0 to 15% below the measured edge of absorption, by our tests."], "values": {"surface_energy_J_per_m2": 0.98, "ionisation_energy_eV": 7.11, "electron_affinity_eV": 3.44, "ionisation_energy_hse06_eV": 7.85, "electron_affinity_hse06_eV": 2.94, "gap_at_face_eV": 3.53, "filled_surface_states_above_valence_top_eV": 0.13, "tensile_surface_stress_averaged_over_directions_N_per_m": 2.1, "outer_atoms_move_out_from_slab_middle_A": {"O": 0.0}}, "structure": {"cell": {"a": 10.824, "b": 8.594, "c": 5.199, "beta": 115.1}, "sites": [["Th", "4e", 0, 0.1904, 0.25], ["Ti", "8f", 0.2308, 0.4182, 0.9409], ["O", "8f", 0.1369, 0.0413, 0.6524], ["O", "8f", 0.1406, 0.2577, 0.0317], ["O", "8f", 0.1395, 0.411, 0.5326]], "relaxed_in": "r²SCAN", "starting_structure": "a measured one from the Crystallography Open Database", "slab": {"atoms": 108, "thickness_A": 19.2, "surface_cell": {"a": 7.14, "b": 10.04, "gamma": 107.7}}}, "ground_state": {"method": "r²SCAN", "program": "dft", "energy_above_hull_meV_per_atom": 2, "magnetic_order": "none"}, "run_times": {"this_property": ["The learned potential PET-OMat, first guess at the structure, which DFT may not use (18 atoms): 10 s on 4 vCPUs (AMD EPYC).", "The learned potential PET-OMat, screening and relaxations of candidate slabs, 3 runs (at most 128 atoms): from 81 s (1 face) to 6.8 min (14 faces) on 16 vCPUs, summing to 9.8 min.", "r²SCAN relaxation in a fixed cell, 8 runs (cell with vacuum): from 28 s (36 atoms, 12 k-points, 7 steps) to 80 s (108 atoms, 6 k-points, 8 steps) on 16 vCPUs (AMD EPYC), summing to 6.6 min.", "r²SCAN single point, 10 runs (cell with vacuum): from 12 s (36 atoms, 12 k-points) to 51 s (108 atoms, 6 k-points) on 16 vCPUs, summing to 4.3 min.", "r²SCAN single point, 5 runs: from 14 s (18 atoms, 48 k-points) to 25 s (36 atoms, 6 k-points, cell with vacuum) on 4 vCPUs (AMD EPYC), summing to 93 s.", "r²SCAN single point with band energies, 4 runs (cell with vacuum): from 42 s (54 atoms, 12 k-points, bands at 29 k-points) to 89 s (108 atoms, 6 k-points, bands at 17 k-points) on 16 vCPUs, summing to 3.9 min.", "r²SCAN single point with band energies, 2 runs (18 atoms, bands at 1 k-point): 10 s (30 k-points) and 10 s (36 k-points) on 4 vCPUs (AMD EPYC).", "HSE06 single point with band energies (18 atoms, 30 k-points, bands at 7 k-points): 18 s on 16 vCPUs (AMD EPYC).", "HSE06 single point, 4 runs (cell with vacuum): from 29 s (36 atoms, 6 k-points) to 1.7 min (72 atoms, 4 k-points) on 16 vCPUs (AMD EPYC), summing to 4.3 min.", "Together these used 7.9 vCPU-hours.", "These runs were for 4 cuts of its faces together."]}}